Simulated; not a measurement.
{"formula": "Cs4GeCl6", "space_group": "R-3c", "property": "spin–orbit splittings at the band edges", "method": {"name": "r²SCAN with spin–orbit coupling", "program": "dft", "known_error": "In our tests on 11 semiconductors with no atom heavier than tellurium, r²SCAN's split-off energies were typically 5% under the measured ones (in Carrier and Wei, arXiv:cond-mat/0403409), while its gaps are usually too narrow, and its spin splittings have had only one test against measurement (Sakano et al., arXiv:1205.3005)."}, "notes": ["The bands, and so the gap, were made self-consistent with spin–orbit coupling, with no atom moved.", "The crystal has an inversion, which with time reversal keeps every level twofold, so no band's spins are split.", "The remaining notes are on the crystal's structure and ground state.", "The gap of a halide in r²SCAN+rVV10 is typically 25 to 35% too narrow, by our tests."], "structure": {"cell": {"a": 12.809, "c": 16.435}, "sites": [["Cs", "6a", 0, 0, 0.25], ["Cs", "18e", 0.3687, 0, 0.25], ["Ge", "6b", 0, 0, 0], ["Cl", "36f", 0.023, 0.1828, 0.4048]], "relaxed_in": "r²SCAN+rVV10", "starting_structure": "a guess, made by putting other elements into another crystal's structure, and relaxing or resizing it with learned potentials"}, "values": {"r²SCAN_gap_without_the_coupling_eV": 4.11, "r²SCAN_gap_with_the_coupling_eV": 4.1, "valence_top_at": "Γ", "conduction_bottom_at": "Γ", "valence_spin_splitting_meV": 0, "valence_spin_splitting_coefficient_α_eV_Å": 0, "conduction_spin_splitting_meV": 0, "conduction_spin_splitting_coefficient_α_eV_Å": 0}, "ground_state": {"method": "r²SCAN+rVV10", "program": "dft", "energy_above_hull_meV_per_atom": 25, "magnetic_order": "none"}, "notes_on_the_results": {"notes": ["Without the coupling, neither edge is a threefold level that lies clear of the other bands, so no split-off energy is given."]}, "run_times": {"this_property": ["r²SCAN single point, 2 runs (22 atoms): 16 s (3×3×3 k-mesh) and 25 s (54 k-points) on 4 vCPUs (Intel Xeon).", "r²SCAN single point with band energies (22 atoms, 3×3×3 k-mesh, bands at 24 k-points): 16 s on 16 vCPUs (Intel Xeon).", "r²SCAN single point with band energies (22 atoms, 3×3×3 k-mesh, bands at 3 k-points): 18 s on 4 vCPUs (Intel Xeon).", "r²SCAN+SOC single point with band energies (22 atoms, 3×3×3 k-mesh, with a search for the band edges over many further k-points): 38 s on 16 vCPUs (Intel Xeon).", "Together these used 18 vCPU-minutes."]}}